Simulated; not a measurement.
{"formula": "ScZrCoZn", "space_group": "P4mm", "property": "magnetic moments under pressure", "method": {"name": "r²SCAN, from cells of slightly less and more volume with the shape and atoms relaxed, at 0 K", "program": "dft", "known_error": "In our tests of r²SCAN on three strongly magnetic metals, the net moment's fall with pressure was within 12% of the measured one in two of them, but three times too small in YFe₂, and in 29 crystals whose d ln m/d ln V was 1 or more, another meta-GGA found no magnetic order in half, and typically differed by a factor of two in the rest."}, "notes": ["The remaining notes are on the crystal's structure and ground state.", "r²SCAN puts the magnetic metals Cr, Fe and Co too low in energy beside many of their compounds, so one that has been made can seem unstable, most of all where that element is among its competing phases.", "r²SCAN can give a metal moments that are too large, or that the real one lacks, and can choose the wrong order."], "structure": {"cell": {"a": 3.229, "c": 6.651}, "sites": [["Sc", "1a", 0, 0, 0], ["Zr", "1a", 0, 0, 0.4708], ["Co", "1b", 0.5, 0.5, 0.2406], ["Zn", "1b", 0.5, 0.5, 0.7376]], "relaxed_in": "r²SCAN", "starting_structure": "a calculated one from the Alexandria database"}, "values": {"log_moment_slope_with_log_volume": 1.06, "hydrostatic_bulk_modulus_GPa": 103}, "ground_state": {"method": "r²SCAN", "program": "dft", "energy_above_hull_meV_per_atom": 22, "magnetic_order": "antiferromagnetic"}, "notes_on_the_results": {"notes": ["With 2% less and more volume (steps of 0.02 in ln V), and the shape and atoms relaxed, in the same magnetic order, the pressure changes by +2.13 and −1.97 GPa, which is a bulk modulus of 103 GPa. Each 1% of volume changes a by 0.32% and c by 0.35%.", "The integral of the spin density's size, which is 0.55 μB per atom, changes by −2.15% when squeezed and by +2.08% when stretched, so d ln m/d ln V is 1.06."]}, "run_times": {"this_property": ["r²SCAN relaxation in a fixed cell, 5 runs (8 atoms, 676 k-points, spin-polarised): from 13 s (3 steps) to 30 s (4 steps) on 16 vCPUs, summing to 93 s."]}}